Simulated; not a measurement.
{"material": "amorphous Si₀.₆Hf₀.₄O₁.₇₁N₀.₁₉ on 4H-SiC", "family": "amorphous insulators on GaN and silicon carbide", "design": {"channel": "4H-SiC", "host": "Si", "guest": "Hf", "share": 0.4, "nitrogen": 0.1}, "what": "one cell of amorphous Si₀.₆Hf₀.₄O₁.₇₁N₀.₁₉", "formula": "Hf15N8O64Si23", "method": "Quenched from the melt with the learned potential PET-MAD, which also gave the vibrations, and relaxed with its cell in r²SCAN (our DFT code). The gap with vibrations is from one snapshot, so its difference from the gap at rest is noisy. A gap is at Γ. It passes over one filled level for every 20 anions, and up to as many empty ones that are spread over fewer than ten atoms. The optical permittivity is from r²SCAN in VASP.", "check_against_measurements": {"summary": "Barriers for holes were compared with 18 photoemission values from three groups, mostly of simple oxides on GaN. A change of insulator within one group's values was 0.63 eV off, against 1.03 eV for predicting no change, but among the metal oxides alone it was hardly better than predicting no change. Barriers for electrons failed the same check (1.6 eV off, no better than no change), and oxynitrides, the interface's own dipole and the other properties are unchecked.", "properties": {"barrier for holes": {"bar": "missed, with an error in a change of 0.63 eV, where 0.5 was allowed and predicting no change gives 1.03", "least_change_taken_as_resolved": "0.65 eV"}}, "failed": {"barrier for electrons": "an error in a change of 1.63 eV, against a bar of 0.50 and 1.60 for predicting no change"}}, "known_limit": "Against 12 measured cases on GaN and SiC, ten of this method's conduction edges were within about 0.8 eV, as often high as low. MgO's was about 3 eV too low, and that of an oxide of Al and Ti 1.5 eV too high. So a change in the barrier for electrons between insulators was no better than predicting none.", "caveats": ["By our own rule, a cell is partly crystallised if its cations' strongest Bragg peak is over half a perfect crystal's. Glassy ones have 0.15 to 0.4 of it, and some lie between.", "The hybrid's gaps of these glasses can miss those of real films by about 2 eV either way. Silica's is 9.9 eV against a measured 8.9 (Afanas'ev and Stesmans, 2000), and MgO's barriers on GaN are 2.3 eV for holes and 0.1 for electrons, against a measured 1.2 and 2.8 (Supardan and colleagues, 2019)."], "quench_ps": 13.8, "partly_crystallised": false, "density_g_cm3": 4.61, "optical_permittivity_zz": 2.852, "gap_ev": {"r2scan": 4.665, "hse06": 5.743, "dielectric_dependent_pbe0": 7.423, "dielectric_dependent_pbe0_with_vibrations": 7.279}, "cations": {"Hf": {"anions_around": 5.533, "median_bond_angstrom": 2.071}, "Si": {"anions_around": 4.0, "median_bond_angstrom": 1.623}}, "largest_force_left_ev_angstrom": 0.055, "structure_from_learned_potential": {"lattice_angstrom": [[11.753, 0.0, 0.0], [0.0, 11.753, 0.0], [0.0, 0.0, 11.753]], "sites_fractional": [["O", 0.746, 0.1291, 0.0938], ["Hf", 0.99, 0.7384, 0.3373], ["O", 0.1343, 0.5097, 0.1431], ["N", 0.2684, 0.8691, 0.8361], ["Hf", 0.7904, 0.1171, 0.4054], ["O", 0.472, 0.6149, 0.5521], ["Hf", 0.7012, 0.6596, 0.3323], ["O", 0.2053, 0.3353, 0.5934], ["O", 0.7725, 0.3737, 0.4841], ["Si", 0.4405, 0.5205, 0.4563], ["O", 0.5307, 0.5524, 0.9922], ["Si", 0.498, 0.666, 0.6763], ["O", 0.8221, 0.142, 0.7886], ["Si", 0.5179, 0.0959, 0.8442], ["O", 0.2869, 0.9575, 0.6465], ["O", 0.4232, 0.3938, 0.5145], ["O", 0.0202, 0.8927, 0.383], ["Si", 0.891, 0.6543, 0.5803], ["Hf", 0.833, 0.9058, 0.1585], ["O", 0.3735, 0.5016, 0.189], ["O", 0.0795, 0.3644, 0.301], ["Hf", 0.9122, 0.3869, 0.351], ["Hf", 0.3337, 0.0388, 0.4919], ["O", 0.3634, 0.1804, 0.5717], ["Si", 0.7224, 0.1809, 0.6963], ["O", 0.9529, 0.103, 0.4491], ["N", 0.2119, 0.2554, 0.8644], ["O", 0.6434, 0.7988, 0.4154], ["Hf", 0.1346, 0.495, 0.512], ["Si", 0.0754, 0.7276, 0.9279], ["O", 0.3821, 0.3359, 0.7243], ["O", 0.7867, 0.7232, 0.8445], ["O", 0.9273, 0.3954, 0.1588], ["O", 0.6219, 0.7262, 0.6888], ["O", 0.8177, 0.8877, 0.9869], ["Si", 0.1072, 0.0163, 0.1489], ["O", 0.536, 0.1161, 0.1737], ["Si", 0.4355, 0.5438, 0.8945], ["O", 0.5693, 0.2393, 0.3626], ["Si", 0.5207, 0.1224, 0.3113], ["O", 0.8456, 0.7546, 0.2416], ["Si", 0.1272, 0.2097, 0.9746], ["Si", 0.3481, 0.3128, 0.5951], ["N", 0.5559, 0.5213, 0.3642], ["O", 0.9552, 0.6975, 0.9894], ["O", 0.4161, 0.7732, 0.699], ["N", 0.7896, 0.5724, 0.6517], ["Si", 0.3719, 0.8961, 0.7378], ["Si", 0.3507, 0.3011, 0.853], ["O", 0.4288, 0.1925, 0.8871], ["O", 0.4894, 0.563, 0.7681], ["O", 0.2244, 0.5777, 0.6342], ["O", 0.7902, 0.5067, 0.3122], ["Si", 0.8797, 0.793, 0.9169], ["O", 0.1521, 0.0919, 0.0416], ["O", 0.9951, 0.9415, 0.1221], ["O", 0.2142, 0.9307, 0.1742], ["O", 0.471, 0.8776, 0.2953], ["O", 0.8691, 0.6717, 0.4449], ["O", 0.7414, 0.1314, 0.5707], ["N", 0.015, 0.5897, 0.6112], ["O", 0.1705, 0.0333, 0.4611], ["O", 0.4143, 0.8283, 0.0105], ["Hf", 0.7857, 0.2948, 0.1209], ["O", 0.111, 0.3022, 0.0725], ["O", 0.85, 0.7731, 0.6431], ["Hf", 0.8495, 0.4135, 0.6288], ["Si", 0.0536, 0.0295, 0.391], ["Si", 0.5508, 0.9002, 0.4059], ["N", 0.6059, 0.6774, 0.1893], ["O", 0.0916, 0.5939, 0.3797], ["O", 0.4647, 0.9841, 0.7846], ["O", 0.0929, 0.0833, 0.7002], ["O", 0.1179, 0.7871, 0.6443], ["O", 0.6443, 0.9266, 0.1276], ["Hf", 0.1347, 0.9226, 0.7371], ["Si", 0.1221, 0.6545, 0.6846], ["Si", 0.752, 0.699, 0.7142], ["Si", 0.8924, 0.241, 0.8535], ["O", 0.3922, 0.0992, 0.3449], ["O", 0.6097, 0.0289, 0.3748], ["O", 0.7347, 0.3186, 0.7031], ["O", 0.6459, 0.3837, 0.1687], ["N", 0.8069, 0.2584, 0.2981], ["O", 0.8307, 0.308, 0.9535], ["O", 0.3069, 0.5397, 0.4107], ["O", 0.1153, 0.7295, 0.2215], ["O", 0.0081, 0.8397, 0.8563], ["Si", 0.2097, 0.7971, 0.1487], ["Hf", 0.533, 0.5213, 0.1573], ["Hf", 0.1134, 0.2425, 0.7193], ["Si", 0.3109, 0.7754, 0.9371], ["O", 0.3762, 0.4195, 0.9182], ["O", 0.9879, 0.3919, 0.5108], ["O", 0.1129, 0.6458, 0.8239], ["O", 0.3229, 0.7287, 0.1939], ["N", 0.1852, 0.7618, 0.0117], ["O", 0.8158, 0.9989, 0.2922], ["Hf", 0.6599, 0.3789, 0.3553], ["Hf", 0.2399, 0.5824, 0.2526], ["O", 0.3437, 0.646, 0.9033], ["O", 0.0804, 0.0848, 0.2648], ["Hf", 0.509, 0.8122, 0.1499], ["O", 0.601, 0.1476, 0.7499], ["Si", 0.6273, 0.0603, 0.0861], ["Si", 0.068, 0.3932, 0.1652], ["O", 0.5818, 0.0562, 0.9582], ["O", 0.9584, 0.3195, 0.749], ["O", 0.4655, 0.9268, 0.5092], ["O", 0.0106, 0.184, 0.9014]]}, "structure_after_r2scan": {"lattice_angstrom": [[11.502, -0.133, 0.048], [-0.133, 11.626, 0.171], [0.048, 0.171, 12.015]], "sites_fractional": [["O", 0.7553, 0.1234, 0.104], ["Hf", 0.9837, 0.7302, 0.3319], ["O", 0.1428, 0.5079, 0.1349], ["N", 0.2625, 0.8667, 0.8379], ["Hf", 0.7943, 0.1132, 0.4059], ["O", 0.4722, 0.6234, 0.5527], ["Hf", 0.6965, 0.6612, 0.3306], ["O", 0.2115, 0.3388, 0.5971], ["O", 0.7799, 0.3869, 0.4825], ["Si", 0.4451, 0.5276, 0.4601], ["O", 0.5306, 0.5528, 0.9892], ["Si", 0.4956, 0.6729, 0.6746], ["O", 0.8169, 0.1439, 0.7884], ["Si", 0.5203, 0.0945, 0.8483], ["O", 0.2908, 0.9686, 0.6559], ["O", 0.4325, 0.3997, 0.52], ["O", 0.023, 0.8826, 0.3769], ["Si", 0.8876, 0.6621, 0.5807], ["Hf", 0.8284, 0.9135, 0.1586], ["O", 0.3777, 0.4928, 0.1981], ["O", 0.0877, 0.3576, 0.2902], ["Hf", 0.9242, 0.3955, 0.3536], ["Hf", 0.3366, 0.0374, 0.4946], ["O", 0.3693, 0.1829, 0.5652], ["Si", 0.7208, 0.181, 0.6921], ["O", 0.9586, 0.0941, 0.4449], ["N", 0.2088, 0.2557, 0.8599], ["O", 0.644, 0.8008, 0.4105], ["Hf", 0.1403, 0.4991, 0.5178], ["Si", 0.0685, 0.7219, 0.9282], ["O", 0.3908, 0.3289, 0.7238], ["O", 0.7802, 0.7284, 0.8425], ["O", 0.9296, 0.4006, 0.1561], ["O", 0.6205, 0.7391, 0.6852], ["O", 0.8115, 0.8855, 0.9912], ["Si", 0.1139, 0.0132, 0.1479], ["O", 0.5365, 0.1253, 0.1724], ["Si", 0.4359, 0.5446, 0.8914], ["O", 0.5658, 0.2446, 0.359], ["Si", 0.5186, 0.1263, 0.3078], ["O", 0.8427, 0.7578, 0.2384], ["Si", 0.1247, 0.2075, 0.9709], ["Si", 0.3553, 0.3128, 0.5972], ["N", 0.5625, 0.5281, 0.3702], ["O", 0.9446, 0.6912, 0.9892], ["O", 0.4087, 0.7755, 0.6987], ["N", 0.7849, 0.5777, 0.6553], ["Si", 0.3709, 0.8976, 0.7441], ["Si", 0.3525, 0.2973, 0.8501], ["O", 0.4265, 0.187, 0.8894], ["O", 0.4903, 0.5676, 0.767], ["O", 0.2241, 0.5808, 0.6425], ["O", 0.7994, 0.5146, 0.3088], ["Si", 0.8719, 0.7928, 0.921], ["O", 0.1584, 0.0927, 0.0413], ["O", 0.9955, 0.9428, 0.1214], ["O", 0.2189, 0.9225, 0.1666], ["O", 0.465, 0.8738, 0.2949], ["O", 0.8629, 0.6766, 0.4487], ["O", 0.7438, 0.1324, 0.57], ["N", 0.0124, 0.5924, 0.6083], ["O", 0.1725, 0.0204, 0.463], ["O", 0.4122, 0.8263, 0.0091], ["Hf", 0.7903, 0.2958, 0.1272], ["O", 0.1054, 0.3006, 0.0642], ["O", 0.8526, 0.7809, 0.6427], ["Hf", 0.8518, 0.4205, 0.6276], ["Si", 0.0586, 0.02, 0.3872], ["Si", 0.5475, 0.8989, 0.4005], ["N", 0.6021, 0.6776, 0.1868], ["O", 0.0785, 0.5749, 0.3765], ["O", 0.4701, 0.9754, 0.7997], ["O", 0.0883, 0.0885, 0.6993], ["O", 0.1161, 0.7908, 0.6501], ["O", 0.6371, 0.9295, 0.1308], ["Hf", 0.1301, 0.9257, 0.7393], ["Si", 0.1178, 0.6554, 0.6883], ["Si", 0.7503, 0.7049, 0.7144], ["Si", 0.8871, 0.2405, 0.8575], ["O", 0.3884, 0.0973, 0.3444], ["O", 0.6084, 0.0311, 0.3691], ["O", 0.7322, 0.3204, 0.6943], ["O", 0.652, 0.3874, 0.1716], ["N", 0.8131, 0.263, 0.3045], ["O", 0.8252, 0.3038, 0.9572], ["O", 0.307, 0.5428, 0.4161], ["O", 0.1155, 0.7186, 0.2233], ["O", 0.0051, 0.8403, 0.8605], ["Si", 0.2079, 0.7877, 0.1444], ["Hf", 0.5364, 0.5192, 0.1498], ["Hf", 0.1092, 0.2483, 0.7183], ["Si", 0.3077, 0.7724, 0.9373], ["O", 0.3783, 0.416, 0.9127], ["O", 0.9981, 0.3864, 0.5154], ["O", 0.1005, 0.6421, 0.8243], ["O", 0.3243, 0.7202, 0.189], ["N", 0.1798, 0.7523, 0.0121], ["O", 0.8185, 0.9974, 0.2945], ["Hf", 0.665, 0.3833, 0.3572], ["Hf", 0.2398, 0.5714, 0.2537], ["O", 0.3406, 0.6434, 0.9023], ["O", 0.0924, 0.0773, 0.2636], ["Hf", 0.4997, 0.8092, 0.1517], ["O", 0.5955, 0.1467, 0.7455], ["Si", 0.6274, 0.0645, 0.0889], ["Si", 0.072, 0.3897, 0.1581], ["O", 0.5914, 0.0677, 0.9607], ["O", 0.9554, 0.3254, 0.7555], ["O", 0.4644, 0.9215, 0.5052], ["O", 0.0044, 0.1777, 0.9039]]}, "run_times": ["r²SCAN and HSE06 on the channel's crystal in our DFT code (8 atoms): 8 s on 16 vCPUs (Intel Xeon).", "melt, quench and vibrations of the glass with PET-MAD, 6 runs (110 atoms): 2,284 to 2,902 s each on 4 vCPUs (AMD EPYC).", "r²SCAN relaxation of the glass in our DFT code, 6 runs (110 atoms): 137 to 365 s each on 16 vCPUs (AMD EPYC, Intel Xeon).", "levels of the glass in our DFT code, once with HSE06 and twice with dielectric-dependent PBE0, 6 runs (110 atoms): 372 to 637 s each on 16 vCPUs (AMD EPYC, Intel Xeon).", "melt and quench of the insulator on the channel with PET-MAD, 10 runs (281 atoms): 1,074 to 1,912 s each on 16 vCPUs (AMD EPYC, Intel Xeon).", "r²SCAN relaxation of the stack in our DFT code, 10 runs (377 atoms): 269 to 599 s each on 16 vCPUs (AMD EPYC, Intel Xeon)."]}